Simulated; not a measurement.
{"formula": "Sr2Ca2Au3", "space_group": "R-3m", "property": "plasma frequency and Fermi velocity", "method": {"name": "r²SCAN", "program": "The DFT code and BoltzTraP2 26.3.1", "known_error": "In our tests on 28 metals, its plasma frequencies missed the measured ones by 13% in the median and were mostly too high, most of all in the magnets Fe and FeSn, at 1.7 and 2.6 times the measured."}, "notes": ["BoltzTraP2 interpolated the bands from 132 irreducible k-points. The sums over the Fermi surface are at 300 K, without spin–orbit coupling. The plasma frequency is Drude's, unscreened. All electrons are taken to have one mean free path λ, which isn't calculated. Correlations that make electrons heavier are left out."], "values": {"plasma_frequency_eV": 3.27, "rms_fermi_velocity_1e5_m_per_s": 3.86, "resistivity_times_mean_free_path_1e-16_ohm_m2": 20.3, "lowest_plasma_frequency_eV": 3.24, "highest_plasma_frequency_eV": 3.34, "resistivity_times_mean_free_path_along_best_axis_1e-16_ohm_m2": 19.0, "resistivity_times_mean_free_path_along_worst_axis_1e-16_ohm_m2": 21.0}, "structure": {"cell": {"a": 5.167, "c": 26.395}, "sites": [["Sr", "6c", 0, 0, 0.1225], ["Ca", "6c", 0, 0, 0.3704], ["Au", "3a", 0, 0, 0], ["Au", "6c", 0, 0, 0.2527]], "relaxed_in": "r²SCAN", "starting_structure": "a calculated one from the Alexandria database"}, "ground_state": {"method": "r²SCAN", "program": "dft", "energy_above_hull_meV_per_atom": 81, "magnetic_order": "none"}, "notes_on_the_results": {"notes": ["The plasma frequency is 3.24 eV in the ab plane and 3.34 along c, with a root mean square of 3.27. On their own k-mesh, these sums have 0.80 states per eV and atom at the Fermi level.", "The resistivity times λ is 21.0 × 10⁻¹⁶ Ω m² in the ab plane and 19.0 along c, with a harmonic mean of 20.3."]}, "run_times": {"this_property": ["r²SCAN single point with band energies (7 atoms, 256 k-points, bands at 48 k-points): 23 s on 4 vCPUs (Intel Xeon).", "r²SCAN single point with band energies, 2 runs (7 atoms, 256 k-points): 7 s (bands at 132 k-points) and 11 s (bands at 320 k-points) on 16 vCPUs.", "BoltzTraP2, band interpolation and Boltzmann transport, 2 runs (7 atoms, 5 bands): 4 s (48 irreducible k-points) and 4 s (132 irreducible k-points) on 4 vCPUs (AMD EPYC).", "Together these used 6.9 vCPU-minutes."]}}